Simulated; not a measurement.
{"series": "Capture at the levels of Si_Al–O_i in α-Al₂O₃", "what_changes": "the charge", "about": "These values are gathered from the members' own records, and the series may have further members that aren't given here. A pair of members is compared in the methods that have both. The methods disagree on it if two put it in opposite orders, each by more than any stated margin, and it's otherwise too close to tell if one is within that margin. Signs are counted likewise. A percentage is null where the mean size is within the margin. Agreement between methods doesn't show that they're right.", "quantities": [{"quantity": "the level above the valence band, in eV", "methods_and_checks": ["DFT, in supercells of 120 to 224 sites, with the screened hybrid HSE06, r²SCAN with 1/ε∞ of exact exchange (DD-r²SCAN), the middle-range hybrid HISS and plain r²SCAN. Each has its own band edges and its own curves, along the line between the two charges' minima. A small v is a vacancy. HSE06's levels passed their lab check, missing 55 measured ones, mostly in Si, Ge and GaN, by 0.13 eV on average (10% of the gap), while HISS's and r²SCAN's failed it. HSE06's differences within a host missed by 0.14 eV, nearly their own mean size, its only three in oxides were about 0.4 eV too shallow, and no gate oxide or silicon nitride was checked."], "members": [{"member": "(+2/+1)", "note": "Its own record has further notes.", "HSE06": 0.76, "DD-r²SCAN": 1.68, "HISS": 1.17, "r²SCAN": 0.16}, {"member": "(0/-1)", "note": "0 is never the stable charge.", "HSE06": 3.49, "DD-r²SCAN": 4.52, "HISS": 3.98, "r²SCAN": 2.79}], "agreement": {"margin": 0.03, "all methods": {"on_each_member's_sign": {"disagree": 0}, "on_each_pair's_order": {"disagree": 0}}, "DD-r²SCAN against HSE06": {"on_each_member's_sign": {"disagree": 0}, "on_each_pair's_order": {"disagree": 0}, "mean_difference": 0.975, "mean_absolute_difference_as_percent_of_the_mean_size": 45.9, "mean_absolute_difference_in_changes_between_members_as_percent_of_their_mean_size": 4.0}, "HISS against HSE06": {"on_each_member's_sign": {"disagree": 0}, "on_each_pair's_order": {"disagree": 0}, "mean_difference": 0.45, "mean_absolute_difference_as_percent_of_the_mean_size": 21.2, "mean_absolute_difference_in_changes_between_members_as_percent_of_their_mean_size": 2.9}, "r²SCAN against HSE06": {"on_each_member's_sign": {"disagree": 0}, "on_each_pair's_order": {"disagree": 0}, "mean_difference": -0.65, "mean_absolute_difference_as_percent_of_the_mean_size": 30.6, "mean_absolute_difference_in_changes_between_members_as_percent_of_their_mean_size": 3.7}}}, {"quantity": "the mean of the two charges' relaxation energies, in eV", "methods_and_checks": ["DFT, in supercells of 120 to 224 sites, with the screened hybrid HSE06, r²SCAN with 1/ε∞ of exact exchange (DD-r²SCAN), the middle-range hybrid HISS and plain r²SCAN. Each has its own band edges and its own curves, along the line between the two charges' minima. A small v is a vacancy. These missed their lab check: 20 in HSE06, mostly in GaN, were too large by 0.17 eV on average (53% of their mean), as an offset and not a factor, though changes within a host were good to 28%."], "members": [{"member": "(+2/+1)", "note": "Its own record has further notes. r²SCAN's rests on an extended curve.", "HSE06": 1.39, "DD-r²SCAN": 1.57, "HISS": 1.59, "r²SCAN": 1.18}, {"member": "(0/-1)", "note": "0 is never the stable charge.", "HSE06": 2.73, "DD-r²SCAN": 3.0, "HISS": 2.99, "r²SCAN": 2.47}], "agreement": {"margin": 0.03, "all methods": {"on_each_member's_sign": {"disagree": 0}, "on_each_pair's_order": {"disagree": 0}}, "DD-r²SCAN against HSE06": {"on_each_member's_sign": {"disagree": 0}, "on_each_pair's_order": {"disagree": 0}, "mean_difference": 0.225, "mean_absolute_difference_as_percent_of_the_mean_size": 10.9, "mean_absolute_difference_in_changes_between_members_as_percent_of_their_mean_size": 6.7}, "HISS against HSE06": {"on_each_member's_sign": {"disagree": 0}, "on_each_pair's_order": {"disagree": 0}, "mean_difference": 0.23, "mean_absolute_difference_as_percent_of_the_mean_size": 11.2, "mean_absolute_difference_in_changes_between_members_as_percent_of_their_mean_size": 4.5}, "r²SCAN against HSE06": {"on_each_member's_sign": {"disagree": 0}, "on_each_pair's_order": {"disagree": 0}, "mean_difference": -0.235, "mean_absolute_difference_as_percent_of_the_mean_size": 11.4, "mean_absolute_difference_in_changes_between_members_as_percent_of_their_mean_size": 3.7}}}, {"quantity": "the classical barrier to capturing a hole, in eV, where the level is in the gap and the curves give one under 2.5", "methods_and_checks": ["DFT, in supercells of 120 to 224 sites, with the screened hybrid HSE06, r²SCAN with 1/ε∞ of exact exchange (DD-r²SCAN), the middle-range hybrid HISS and plain r²SCAN. Each has its own band edges and its own curves, along the line between the two charges' minima. A small v is a vacancy. These missed their lab check: half of 16 in HSE06 were 0.12 to 2.3 eV where the measured activation energy is under 0.09, so a high one doesn't show that the real capture is slow."], "members": [{"member": "(+2/+1)", "note": "Its own record has further notes. DD-r²SCAN's and r²SCAN's rest on an extended curve.", "HSE06": 0.07, "DD-r²SCAN": 0.0, "HISS": 0.03}, {"member": "(0/-1)", "note": "0 is never the stable charge. HSE06's, DD-r²SCAN's, HISS's and r²SCAN's rest on an extended curve.", "r²SCAN": 0.01}]}]}